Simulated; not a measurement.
{"material": "amorphous SiO₂/largely crystalline HfO₂ with an oxide layer of 75% Ho and 25% U", "family": "dipole layers between amorphous silica and largely crystalline hafnia", "design": {"dopant": "U", "codopant": "Ho", "share": 75}, "added_cations_1e14_per_cm2": {"Ho": 5.44, "U": 1.81}, "method": "Learned potentials made this structure. NEP89 quenched the two films, and PET-MAD relaxed them, and then, with every mass set to 25 u, melted the middle of the stack at 5000 K, held it at 3200 K for 4.5 ps, cooled it to 1400 K in 9 ps and then to 100 K, and relaxed it. r²SCAN in our DFT code at 500 eV (PAW, Γ point, dipole correction) then relaxed it for up to 12 steps, towards 0.12 eV/Å. Atoms tagged 0 stayed where the potentials put them, and those tagged 2 moved as one body. The undoped stacks' and crystalline oxides' values were calculated beforehand in our DFT code, with the same PAW files. A threshold shift is the vacuum step of a blank, which is the same stack with a layer of HfO₂, less this stack's. The learned potential is poor for open 4f shells, so it melted Y in place of Ho, and only the DFT relaxation tells the two apart. There Ho is trivalent, with its 4f electrons held in the core, so their levels are left out of the gap.", "check_against_measurements": "This method missed its check: for six elements, differences between mean shifts were 0.32 V off, where 0.25 was allowed and predicting no change gives 0.44. That supports a large change's direction, and not its size. The other quantities are unchecked. No measured shift was compared for Ho. No measured shift was compared for U.", "limits": "There is no silicon channel, gate metal or fixed charge, and the layer was put at the interface by hand. The potentials have no explicit long-range electrostatics. PET-MAD's energies favour large dipoles more than r²SCAN's do, so it probably exaggerates differences between layers. The slab's free faces can set its gap. The melt's height is fixed by an assumed volume for each oxide, which the added thickness mostly repeats.", "note": "This is one small glass. Its step scatters from glass to glass by 0.6 to 1.2 V, depending on the layer, so only the mean of many is a prediction. A state's shares are as our DFT code divides it among the atoms, and another division would give other shares.", "caution": "Some of these results are doubtful; see the notes after them.", "zero_of_the_shifts": "The blank only adds HfO₂ to HfO₂, which should shift nothing, yet its vacuum step lies 0.26 ± 0.05 V from that of the stack with no layer, for an unknown cause. So the zero of these shifts is unsure by about that much, and those from the blank were mostly more negative than the measured ones. This layer's mean shift is negative from the blank and positive from the stack with no layer, so the calculation doesn't show which way it moves a threshold.", "threshold_shift_of_all_cells_V": {"mean": -0.225, "standard_error": 0.073, "cells": 126, "mean_from_the_stack_with_no_layer": 0.042}, "r2SCAN": {"vacuum_step_hafnia_less_silica_eV": -1.228, "slab_gap_eV": 2.313, "highest_filled_state_shares": {"O": 0.83, "Si": 0.01, "Hf": 0.0, "Ho": 0.01, "U": 0.14}, "lowest_empty_state_shares": {"O": 0.11, "Si": 0.0, "Hf": 0.0, "Ho": 0.0, "U": 0.88}, "threshold_shift_V": -0.265, "largest_force_left_eV_per_angstrom": 0.104, "dopants": {"Ho": {"effective_coordination_number": 5.21, "oxygen_bond_angstrom": 2.249, "share_of_its_oxygens_on_Si": 0.32, "share_of_its_oxygens_on_Hf": 0.54}, "U": {"effective_coordination_number": 4.87, "oxygen_bond_angstrom": 2.044, "share_of_its_oxygens_on_Si": 0.55, "share_of_its_oxygens_on_Hf": 0.09}}, "Si_O_Si_bridges": 42, "oxygens_on_one_Si": 12, "O_O_bonds": 0}, "HSE06_on_that_structure": {"vacuum_step_hafnia_less_silica_eV": -1.36, "slab_gap_eV": 3.781}, "structure_from_the_learned_potentials": {"cell_angstrom": [10.5, 10.5, 30.0], "elements": "O Si Si O O Si Si O O Si O O Si O O O O O Si O O O O O O O O O Si O O Si O O O Si Si O O O Si O O O Si O O Si O O Si Si Si O Si O O O O Si O O Si Si Si O Si Si O O O O Hf Hf O Hf Hf O O O Hf Hf O O O O O O O O O O Hf O O O Hf Hf Hf O O O O O O Hf O Hf O O O O O O O O O Hf Hf Hf O O O Hf O O O Hf O O Hf Hf Hf O O Hf O O Hf O O Hf O Hf O O Ho O O O O O Ho O O O U O Ho O O O U Ho O Ho Ho", "tags": "10001011111010010011000010101010111011110000100001011100011010100010011012111211221212221212222112122111222112121122222121111112121121222211112211111111111111111111111", "positions_angstrom": [[10.106, 0.142, 10.161], [2.773, 7.508, 6.322], [5.548, 6.995, 7.126], [3.584, 1.217, 8.067], [2.691, 1.405, 10.449], [3.217, 6.475, 8.832], [0.101, 4.851, 10.719], [6.528, 9.918, 12.331], [6.623, 8.176, 10.604], [5.629, 2.363, 16.663], [8.401, 2.486, 9.378], [2.497, 7.604, 7.922], [1.841, 2.457, 11.309], [8.548, 8.969, 6.164], [0.393, 4.509, 6.901], [9.169, 7.851, 11.948], [6.854, 7.806, 7.638], [10.115, 5.268, 9.264], [4.059, 1.094, 9.608], [1.938, 7.569, 16.917], [9.142, 8.653, 8.734], [6.147, 5.694, 6.364], [2.276, 0.732, 5.935], [8.913, 0.657, 7.701], [1.25, 3.711, 10.527], [10.33, 0.14, 5.557], [0.683, 1.558, 12.023], [8.212, 4.478, 7.608], [9.774, 0.757, 11.623], [4.796, 1.503, 5.785], [9.342, 4.132, 11.424], [2.027, 4.667, 6.854], [3.127, 6.824, 10.407], [9.62, 10.408, 12.971], [5.068, 2.263, 10.062], [0.05, 9.358, 9.155], [5.507, 3.794, 9.859], [5.25, 9.317, 17.991], [4.076, 2.154, 17.074], [1.177, 8.374, 12.819], [6.69, 4.342, 7.065], [7.545, 0.778, 5.441], [4.416, 7.71, 6.17], [2.776, 3.269, 6.445], [6.249, 9.746, 10.724], [5.593, 3.934, 8.207], [2.401, 5.958, 5.887], [9.656, 5.201, 7.716], [9.346, 6.672, 7.105], [8.504, 1.802, 11.8], [8.824, 0.057, 6.169], [2.925, 4.296, 13.672], [0.281, 7.704, 11.679], [0.731, 8.347, 10.206], [1.202, 10.078, 6.262], [2.55, 5.073, 8.343], [4.798, 6.534, 8.486], [0.572, 6.095, 11.573], [4.477, 4.744, 10.631], [6.364, 1.635, 6.198], [6.872, 3.977, 10.728], [6.475, 1.238, 7.78], [8.228, 3.129, 10.859], [3.366, 1.736, 6.552], [7.773, 1.135, 8.763], [0.888, 9.844, 7.853], [4.024, 6.049, 11.533], [8.456, 7.984, 7.43], [6.737, 3.186, 5.953], [3.03, 5.562, 12.708], [7.35, 0.135, 9.924], [1.851, 8.677, 5.669], [4.863, 2.958, 20.454], [4.482, 2.064, 24.133], [4.307, 1.189, 19.809], [8.02, 3.544, 20.453], [3.494, 8.254, 18.138], [2.73, 0.915, 24.557], [8.488, 2.529, 15.318], [6.372, 9.67, 20.897], [2.728, 9.981, 23.03], [6.234, 9.979, 23.028], [6.122, 3.933, 16.546], [4.481, 3.316, 22.552], [4.718, 4.091, 18.912], [6.233, 8.607, 24.498], [9.731, 8.606, 24.51], [7.992, 8.568, 22.547], [2.414, 7.932, 19.808], [2.729, 6.168, 24.559], [7.893, 9.926, 18.776], [4.481, 0.592, 22.742], [9.729, 4.726, 23.034], [7.981, 5.844, 22.739], [6.232, 0.914, 24.556], [1.395, 3.099, 17.789], [8.053, 8.622, 20.314], [4.481, 7.314, 24.13], [2.289, 1.431, 16.889], [0.973, 8.568, 22.547], [7.983, 3.318, 22.55], [9.586, 2.297, 19.642], [7.304, 7.138, 19.131], [1.728, 1.877, 20.281], [0.98, 0.595, 22.741], [2.728, 4.727, 23.037], [4.48, 5.841, 22.744], [1.107, 6.714, 20.581], [6.31, 4.528, 20.96], [6.232, 3.356, 24.504], [9.83, 5.249, 16.567], [7.983, 0.595, 22.738], [5.832, 1.423, 15.33], [9.659, 9.889, 20.956], [0.98, 3.317, 22.554], [2.727, 8.607, 24.498], [6.231, 6.166, 24.557], [7.983, 2.062, 24.132], [6.231, 4.728, 23.034], [9.108, 6.236, 18.243], [4.482, 8.566, 22.547], [7.961, 4.538, 18.716], [0.795, 10.432, 15.597], [5.953, 0.267, 19.252], [2.513, 10.049, 17.642], [6.681, 2.033, 20.345], [8.301, 10.334, 15.964], [7.982, 7.314, 24.13], [4.517, 6.621, 17.711], [9.727, 3.354, 24.508], [0.195, 0.727, 19.973], [0.973, 3.674, 19.887], [0.978, 7.315, 24.131], [2.3, 4.894, 20.828], [9.728, 6.162, 24.559], [9.731, 9.976, 23.032], [9.731, 0.911, 24.559], [0.978, 5.843, 22.743], [6.018, 5.401, 18.118], [9.841, 4.557, 20.918], [0.683, 5.596, 18.878], [0.632, 9.128, 16.988], [2.731, 3.357, 24.509], [0.98, 2.061, 24.136], [9.489, 8.022, 17.302], [3.573, 0.076, 12.95], [7.728, 0.738, 14.043], [4.335, 3.718, 14.247], [5.186, 6.826, 12.306], [2.685, 3.008, 12.58], [0.104, 0.295, 18.086], [9.769, 7.333, 20.082], [8.016, 4.695, 15.332], [4.783, 10.218, 10.095], [2.687, 1.467, 14.908], [6.6, 1.64, 17.759], [7.153, 7.646, 12.66], [7.67, 5.916, 13.498], [8.754, 1.439, 17.185], [1.836, 4.476, 14.798], [7.051, 8.439, 14.487], [7.381, 6.294, 16.762], [4.385, 1.673, 13.667], [1.452, 5.22, 16.737], [6.037, 2.028, 12.838], [7.289, 8.612, 16.819], [1.391, 10.319, 13.556]]}, "structure_after_r2SCAN": {"cell_angstrom": [10.5, 10.5, 30.0], "elements": "O Si Si O O Si Si O O Si O O Si O O O O O Si O O O O O O O O O Si O O Si O O O Si Si O O O Si O O O Si O O Si O O Si Si Si O Si O O O O Si O O Si Si Si O Si Si O O O O Hf Hf O Hf Hf O O O Hf Hf O O O O O O O O O O Hf O O O Hf Hf Hf O O O O O O Hf O Hf O O O O O O O O O Hf Hf Hf O O O Hf O O O Hf O O Hf Hf Hf O O Hf O O Hf O O Hf O Hf O O Ho O O O O O Ho O O O U O Ho O O O U Ho O Ho Ho", "tags": "10001011111010010011000010101010111011110000100001011100011010100010011012111211221212221212222112122111222112121122222121111112121121222211112211111111111111111111111", "positions_angstrom": [[10.109, 0.15, 10.126], [2.773, 7.508, 6.322], [5.548, 6.995, 7.126], [3.584, 1.217, 8.067], [2.655, 1.254, 10.4], [3.217, 6.475, 8.832], [0.113, 4.75, 10.674], [6.556, 9.747, 12.304], [6.665, 8.092, 10.532], [5.626, 1.952, 16.585], [8.395, 2.482, 9.382], [2.497, 7.604, 7.922], [1.816, 2.33, 11.231], [8.548, 8.969, 6.164], [0.393, 4.509, 6.901], [9.198, 7.617, 11.861], [6.854, 7.806, 7.638], [10.115, 5.268, 9.264], [4.059, 1.013, 9.595], [1.912, 7.063, 16.781], [9.142, 8.653, 8.734], [6.147, 5.694, 6.364], [2.276, 0.732, 5.935], [8.913, 0.657, 7.701], [1.191, 3.554, 10.42], [10.33, 0.14, 5.557], [0.658, 1.495, 12.018], [8.212, 4.478, 7.608], [9.745, 0.718, 11.596], [4.796, 1.503, 5.785], [9.334, 4.091, 11.406], [2.027, 4.667, 6.854], [3.128, 6.801, 10.411], [9.596, 10.272, 12.87], [5.04, 2.203, 10.049], [0.05, 9.358, 9.155], [5.479, 3.73, 9.845], [5.244, 8.837, 17.82], [4.058, 1.677, 16.922], [1.17, 8.197, 12.806], [6.69, 4.342, 7.065], [7.545, 0.778, 5.441], [4.416, 7.71, 6.17], [2.776, 3.269, 6.445], [6.28, 9.659, 10.687], [5.593, 3.934, 8.207], [2.401, 5.958, 5.887], [9.656, 5.201, 7.716], [9.346, 6.672, 7.105], [8.478, 1.76, 11.803], [8.824, 0.057, 6.169], [2.845, 4.177, 13.578], [0.317, 7.565, 11.622], [0.732, 8.325, 10.195], [1.202, 10.078, 6.262], [2.55, 5.073, 8.343], [4.798, 6.534, 8.486], [0.68, 5.971, 11.501], [4.415, 4.666, 10.58], [6.364, 1.635, 6.198], [6.828, 3.915, 10.749], [6.475, 1.238, 7.78], [8.202, 3.093, 10.87], [3.366, 1.736, 6.552], [7.773, 1.135, 8.763], [0.888, 9.844, 7.853], [4.003, 5.958, 11.498], [8.456, 7.984, 7.43], [6.737, 3.186, 5.953], [3.056, 5.494, 12.71], [7.359, 0.115, 9.921], [1.851, 8.677, 5.669], [4.824, 2.454, 20.284], [4.45, 1.501, 23.967], [4.266, 0.695, 19.615], [7.976, 3.038, 20.282], [3.468, 7.766, 17.989], [2.699, 0.353, 24.391], [8.471, 2.165, 15.241], [6.323, 9.148, 20.728], [2.696, 9.418, 22.864], [6.202, 9.417, 22.862], [6.133, 3.507, 16.42], [4.449, 2.754, 22.385], [4.747, 3.567, 18.726], [6.202, 8.044, 24.332], [9.7, 8.043, 24.343], [7.96, 8.006, 22.38], [2.373, 7.425, 19.656], [2.697, 5.605, 24.392], [7.879, 9.457, 18.628], [4.45, 0.029, 22.576], [9.697, 4.163, 22.868], [7.949, 5.282, 22.572], [6.2, 0.352, 24.39], [1.367, 2.67, 17.61], [8.021, 8.136, 20.167], [4.449, 6.752, 23.964], [2.249, 0.982, 16.805], [0.941, 8.006, 22.38], [7.952, 2.756, 22.383], [9.498, 1.779, 19.421], [7.271, 6.665, 18.981], [1.65, 1.366, 20.048], [0.948, 0.033, 22.575], [2.696, 4.165, 22.87], [4.448, 5.279, 22.577], [1.07, 6.216, 20.448], [6.277, 4.026, 20.788], [6.201, 2.794, 24.338], [9.787, 4.829, 16.414], [7.951, 0.032, 22.572], [5.816, 1.059, 15.212], [9.636, 9.361, 20.793], [0.948, 2.754, 22.388], [2.695, 8.045, 24.332], [6.199, 5.604, 24.391], [7.951, 1.499, 23.966], [6.199, 4.166, 22.867], [9.081, 5.788, 18.105], [4.45, 8.004, 22.38], [7.956, 4.078, 18.568], [0.806, 10.001, 15.449], [5.932, -0.22, 19.1], [2.498, 9.548, 17.468], [6.635, 1.519, 20.213], [8.244, 9.949, 15.824], [7.951, 6.752, 23.963], [4.495, 6.142, 17.598], [9.695, 2.792, 24.342], [0.113, 0.224, 19.788], [0.922, 3.186, 19.706], [0.946, 6.753, 23.965], [2.268, 4.358, 20.655], [9.696, 5.6, 24.393], [9.699, 9.414, 22.866], [9.699, 0.348, 24.393], [0.947, 5.28, 22.577], [6.01, 4.954, 18.002], [9.803, 4.016, 20.757], [0.632, 5.113, 18.733], [0.633, 8.655, 16.797], [2.699, 2.794, 24.343], [0.948, 1.499, 23.97], [9.467, 7.59, 17.166], [3.515, -0.013, 12.81], [7.67, 0.473, 13.986], [4.193, 3.58, 14.278], [5.235, 6.672, 12.212], [2.721, 2.924, 12.437], [0.107, -0.165, 17.894], [9.733, 6.828, 19.946], [8.007, 4.336, 15.198], [4.815, 10.142, 10.052], [2.538, 1.249, 14.81], [6.605, 1.2, 17.643], [7.184, 7.42, 12.557], [7.677, 5.688, 13.402], [8.733, 1.015, 17.066], [1.624, 4.282, 14.563], [7.006, 8.109, 14.398], [7.359, 5.871, 16.624], [4.287, 1.536, 13.669], [1.384, 4.781, 16.594], [5.908, 1.828, 12.776], [7.281, 8.19, 16.697], [1.35, 10.164, 13.432]]}, "notes_on_the_results": {"known_limit": "Where our DFT code holds a lanthanide's 4f shell in the core, it uses pslibrary's PAW files with an added f projector. That projector was set by agreement with VASP, so a repeat in VASP isn't wholly independent. "}, "run_times": ["melt and quench of 2 cells with the learned potential PET-MAD, 64 runs (167 atoms): 2,405 to 5,706 s each on 4 vCPUs (AMD EPYC, Intel Xeon).", "r²SCAN relaxation in our DFT code, 128 runs (167 atoms): 357 to 2,439 s each on 16 vCPUs (AMD EPYC, Intel Xeon).", "HSE06 single point in our DFT code, 4 runs (167 atoms): 671 to 1,507 s each on 16 vCPUs (AMD EPYC, Intel Xeon)."]}